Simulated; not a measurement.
{"formula": "Zn2SiO4", "space_group": "R-3", "property": "refractive index and optical absorption", "method": {"name": "r²SCAN by independent particles, moved to HSE06's gap, without excitons, local fields, phonons or spin–orbit coupling", "program": "dft", "known_error": "In our tests on 54 crystals with direct gaps over 1.2 eV, it missed the refractive index measured below the gap by 3% on average, while Abbe numbers were about a quarter too high, and absorption near the edge was often only half the measured."}, "notes": ["The remaining notes are on the crystal's structure and ground state.", "The gap in r²SCAN is typically 20 to 30% too narrow, by our tests."], "structure": {"cell": {"a": 13.944, "c": 9.288}, "sites": [["Zn", "18f", 0.0171, 0.2095, 0.0844], ["Zn", "18f", 0.0222, 0.2144, 0.4184], ["Si", "18f", 0.0155, 0.2114, 0.7504], ["O", "18f", 0.0035, 0.3219, 0.7488], ["O", "18f", 0.0771, 0.2058, 0.8965], ["O", "18f", 0.0821, 0.208, 0.6068], ["O", "18f", 0.1049, 0.2153, 0.2501]], "relaxed_in": "r²SCAN", "starting_structure": "a measured one from the Crystallography Open Database"}, "values": {"refractive_index_at_long_wavelengths": 1.67, "electronic_permittivity": 2.79, "refractive_index_at_589_nm": 1.69, "refractive_index_at_589_nm_by_polarisation": {"across c": 1.68, "along c": 1.7}, "birefringence_at_long_wavelengths": 0.019, "birefringence_at_589_nm": 0.02, "abbe_number": 54, "onset_of_direct_absorption_at_1_per_μm_eV": 5.17, "onset_above_band_gap_eV": 0.33, "onset_of_direct_absorption_at_10_per_μm_eV": 6.05, "direct_absorption_at_589_nm_per_μm": 0, "efficiency_of_an_ideal_solar_cell_0.5_μm_thick_by_direct_absorption_percent": 0.0}, "measured": ["The measured refractive index is 1.719, for light polarised along c, for white light, by the immersion method, on grains (Swanson et al., NBS Circular 539, 1957).", "The measured refractive index is 1.691, for light polarised in the basal plane, for white light, by the immersion method, on grains (Swanson et al., NBS Circular 539, 1957).", "An index that is measured with visible or near-infrared light lies above its long-wavelength limit, and the more so the nearer the light is to the gap.", "Measured: refractive index 1.7 (willemite, at 589 nm).", "Measured: refractive index 1.719 (willemite, single crystal, at 589 nm, along c, approximate).", "Measured: refractive index 1.71 (rhombohedral, anisotropic).", "Measured: refractive index 1.69 (willemite, at 589 nm, single value).", "Measured: size of the birefringence 0.03 (willemite, at 589 nm).", "Measured: size of the birefringence 0.02 (rhombohedral)."], "ground_state": {"method": "r²SCAN", "program": "dft", "energy_above_hull_meV_per_atom": 0, "magnetic_order": "none"}, "notes_on_the_results": {"notes": ["Every transition is moved up by 1.34 eV, which makes the least direct gap 4.84 eV, as in HSE06. That is also its band gap.", "The transition across r²SCAN's least direct gap, at Γ, is forbidden or nearly so: its Kane energy 2|p|²/m is under 0.01 eV. The first transition at that point whose mean Kane energy is 1 eV or more lies 0.33 eV higher.", "Direct absorption that is under 1 per μm, but can still matter in a thick piece, begins at the least direct gap of 4.84 eV.", "The polarisations' onsets lie close together: their spread, from where one reaches 1 per μm to where all do, is 0.06 eV.", "The onsets share the error of HSE06's gap. In our tests on crystals other than halides to which it gave 4 to 6 eV, HSE06 missed 14 measured band gaps by 0.4 eV on average, nearly always too narrow, and 28 edges of absorption by as much, either way."]}, "run_times": {"this_property": ["HSE06 single point (42 atoms, 3×3×3 k-mesh): 99 s on 16 vCPUs (AMD EPYC).", "r²SCAN single point with independent-particle optics, 2 runs (42 atoms, 32 k-points): 11 s (1 k-point for the optics, 63 empty bands) and 31 min (116 empty bands) on 16 vCPUs (AMD EPYC).", "Together these used 8.9 vCPU-hours."]}}